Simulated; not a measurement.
{"formula": "ZnGeAs2", "space_group": "I-42d", "property": "sound speeds, the Debye temperature, and rough estimates of the thermal conductivity", "method": {"name": "Christoffel's equation for sound, starting from the crystal as relaxed in r²SCAN", "program": "VASP 6.6.1", "run_in": "r²SCAN", "by_quantity": ["Debye temperature, longitudinal speed of sound, transverse speed of sound: r²SCAN, from the elastic constants"], "in_general": "The elastic constants, from strained cells in the ground state's own method, give the speeds and the Debye temperature. Cahill's model gives the conductivity of a glass, and Slack's formula a rough one for the crystal, with no scattering calculated and the anharmonicity guessed from Poisson's ratio. In our test on 51 measured crystals, with r²SCAN's elastic constants, Slack's was typically off by a factor of 2.6, either way. The ground state's own program gives the stresses. Our own scripts fit the elastic constants to them, and apply the published formulas."}, "values": {"longitudinal_sound_speed_of_a_polycrystal_in_km/s": 4.93, "shear_sound_speed_of_a_polycrystal_in_km/s": 2.88, "Debye_mean_of_the_sound_speeds_in_km/s": 3.17, "highest_sound_speed_in_any_direction_in_km/s": 5.25, "lowest_sound_speed_in_any_direction_in_km/s": 2.37, "acoustic_impedance_of_a_polycrystal_in_MRayl": 26.1, "Debye_temperature_from_the_elastic_constants_in_K": 334, "least_lattice_thermal_conductivity_at_300_K_by_Cahill's_model_in_W/(m_K)": 0.69, "lattice_thermal_conductivity_at_300_K_by_Slack's_formula_in_W/(m_K)": 9.5}, "structure": {"cell": {"a": 5.675, "c": 11.204}, "sites": [["Zn", "4a", 0, 0, 0], ["Ge", "4b", 0, 0, 0.5], ["As", "8d", 0.2507, 0.25, 0.125]], "relaxed_in": "r²SCAN", "starting_structure": "a measured one from the Crystallography Open Database"}, "notes_on_the_results": {"notes": ["Sound, from the elastic constants by VASP's r²SCAN: in a polycrystal 4.93 km/s lengthwise and 2.88 in shear, from a bulk modulus of 70.3 GPa, a shear modulus of 44.0 GPa and a density of 5.30 g/cm³. Its acoustic impedance is 26.1 MRayl.", "The three waves' speeds in km/s are 4.58, 3.28 and 3.25 along a; 4.55, 3.28 and 3.28 along c. Over all directions they range from 2.37 to 5.25.", "Debye temperature: 334 K, from a mean speed of 3.17 km/s, which is over the single crystal's directions and weights the slowest waves most.", "Cahill's model gives 0.69 W/(m K) at 300 K for the conductivity that its lattice would have as a glass, which is roughly the least that it could have.", "Slack's formula gives 9.5 W/(m K) at 300 K, for 8 atoms in the primitive cell and a Grüneisen parameter of 1.46, which is only guessed from Poisson's ratio, 0.24. No scattering of phonons was calculated."]}, "run_times": {"this_calculation": ["The learned potential PET-OMat, finite-difference Hessian to precondition DFT's relaxation, 4 runs (8 atoms): 9 to 11 s each on 4 vCPUs (Intel Xeon), summing to 40 s.", "VASP, r²SCAN relaxation in a fixed cell for the elastic constants, 4 runs (8 atoms, 288 k-points): from 4.7 min (2 steps) to 12 min (3 steps) on 16 vCPUs, summing to 33 min.", "Together these used 8.8 vCPU-hours."]}}